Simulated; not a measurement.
{"formula": "Tl3PS4", "space_group": "Pnma", "property": "relaxed structure and ground state", "method": {"name": "r²SCAN+D3", "program": "dft", "in_general": "The crystal is relaxed with density functional theory in a plane-wave PAW code, using r²SCAN+D3, with spin. That is r²SCAN, a meta-GGA functional, with the D3(BJ) correction for dispersion forces. DFT starts from a learned potential's guess (PET-MAD or PET-OMat) where that lies near the starting structure, and from the starting structure too where the guess goes far. A few collinear magnetic orders are tried wherever a moment survives, and the relaxation keeps the starting symmetry unless such an order lowers it. All this is at 0 K, for perfectly ordered crystals, without zero-point energy, spin–orbit coupling or a Hubbard U. D3 adds an attraction between pairs of atoms, whose strength goes by their elements and their numbers of neighbours. It is used with Becke–Johnson damping and without its three-body term. D4 has one, but its pair terms differ too, since they depend on charges and have other fitted numbers. In the binding between layers, chains or molecules, that difference outweighed the triples in about half of 38 crystals that we compared. For some elements the pairs' strength can change abruptly with the number of neighbours, which put steps of up to 75 meV per atom in the energies of their measured crystals as we scaled the cells. Such steps turned up with Cr, Mn, Fe, Co, Ni, Ge, Mo, Tc, Ru, Pd, In, Sn, W, Re, Tl and Pb, though seldom with some of them.", "caveats": ["Spin–orbit coupling, which is left out, may narrow this gap. In our tests on 202 insulators with thallium, pooled over methods from PBE and r²SCAN to hybrids and G₀W₀, it took 0.15 eV off the gap in the median, and up to 1.0."]}, "notes": ["The dispersion term of r²SCAN+D3 can change abruptly with an atom's number of neighbours. As we scaled measured crystals' cells, this put steps of up to 6 meV per atom in the energies of some with Tl. We didn't check this crystal or its elements' references for such a step. One could make its cell and energy wrong."], "values": {"volume_Å3_per_atom": 26.69, "density_g_per_cm3": 6.01, "formation_energy_eV_per_atom": -0.521, "band_gap_eV": 2.27, "least_direct_gap_eV": 2.27, "magnetic_order": "none"}, "structure": {"cell": {"a": 8.785, "b": 10.787, "c": 9.013}, "sites": [["Tl", "4c", 0.1163, 0.25, 0.1106], ["Tl", "8d", 0.058, 0.548, 0.3028], ["P", "4c", 0.2225, 0.25, 0.5282], ["S", "4c", 0.0081, 0.25, 0.4394], ["S", "4c", 0.2002, 0.25, 0.7566], ["S", "8d", 0.161, 0.5945, 0.966]], "relaxed_in": "r²SCAN+D3", "starting_structure": "a measured one from the Crystallography Open Database", "before_relaxation": {"space_group": "Pnma", "cell": {"a": 8.733, "b": 10.849, "c": 8.959}, "sites": [["Tl", "4c", 0.1219, 0.25, 0.1115], ["Tl", "8d", 0.0551, 0.5488, 0.3029], ["P", "4c", 0.224, 0.25, 0.527], ["S", "4c", 0.011, 0.25, 0.438], ["S", "4c", 0.202, 0.25, 0.755], ["S", "8d", 0.16, 0.5964, 0.965]]}}, "measured": ["Measured at an unlisted temperature: a = 8.733 Å, b = 10.849 Å and c = 8.959 Å (Bulletin de la Societe Chimique de France, page 429, 1981; COD 1530880). The relaxed volume is 0.6% larger. In the measured cell, the relaxed fractional coordinates put every atom within 0.05 Å of its measured place."], "notes_on_the_results": {"notes": ["Relaxed Tl₃PS₄: space group Pnma, 32 atoms in the primitive cell, 26.69 Å³ per atom, 6.01 g/cm³", "Neighbours: Tl1 has 5 S at 3.04 to 3.47 Å and 2 Tl at 3.69 Å [2 more S at 3.96 Å]. Tl2 has 7 S at 3.07 to 3.47 Å and 1 Tl at 3.69 Å [1 more S at 4.09 Å]. P has 4 S (2 at 2.04, 1 at 2.05 and 1 at 2.07 Å). S1 has 1 P at 2.05 Å and 6 Tl (1 at 3.11, 2 at 3.24 and 3 at 3.47 Å). S2 has 1 P at 2.07 Å and 5 Tl (2 at 3.07, 2 at 3.19 and 1 at 3.28 Å). S3 has 1 P at 2.04 Å and 4 Tl at 3.04 to 3.45 Å. The shortest Tl–P distance is 3.62 Å.", "Formation energy: −0.521 eV per atom, from hcp Tl (space group P6_3/mmc), black P (space group Cmce; measured enthalpies usually start from red P or else from white P, which lies higher) and orthorhombic S₈ (space group Fddd).", "Magnetism: no moments survive from a start with parallel spins.", "Band gap (r²SCAN+D3): 2.27 eV, direct, at a point near k = (0, 0, 0.11). The conduction bands are as low at a point near k = (0, 0.22, 0), to within 0.01 eV. Spin–orbit coupling, which is left out, may narrow this gap. In our tests on 202 insulators with thallium, pooled over methods from PBE and r²SCAN to hybrids and G₀W₀, it took 0.15 eV off the gap in the median, and up to 1.0. Here k is in the reciprocal axes of the conventional cell."]}, "run_times": {"this_calculation": ["The learned potential PET-MAD, first guess at the structure, which DFT may not use (32 atoms): 10 s on 4 vCPUs (Intel Xeon).", "r²SCAN+D3 single point (32 atoms, 3×3×3 k-mesh, spin-polarised): 13 s on 16 vCPUs (AMD EPYC).", "r²SCAN+D3 relaxation, 2 runs (32 atoms): 16 s (54 k-points, 3 steps) and 17 s (3×3×3 k-mesh, 8 steps) on 16 vCPUs (AMD EPYC).", "r²SCAN+D3 single point with band energies, 3 runs (32 atoms, 3×3×3 k-mesh): from 14 s (bands at 11 k-points) to 22 s (bands at 48 k-points) on 16 vCPUs, summing to 54 s.", "s-dftd3, D3 dispersion energies at several volumes (32 atoms): 1 s on 4 vCPUs (Intel Xeon).", "Together these used 27 vCPU-minutes."]}}